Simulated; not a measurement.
{"formula": "CaLa2HfO6", "space_group": "P2_1/c", "property": "large polarons", "method": {"name": "r²SCAN, by Fröhlich's model and Feynman's solution of it, from the band masses, the Born charges and the vibrations at Γ", "program": "dft", "known_error": "In our tests on six simple semiconductors and halides, the electrons' coupling lay within 20% of the value that follows from measurements in five (listed by Devreese, arXiv:cond-mat/0004497) and was half of it in CuCl (whose measured phonon we took from memory), and holes, edges of d or f bands and compounds of Pb, Bi or Po weren't tested."}, "notes": ["Spin–orbit coupling is left out. Where an edge is made of the levels of Hf, other than s levels, it can change that carrier's mass severalfold, and the other values change with the mass.", "Masses are in electron masses, at the polar phonons' energy from each band edge, and α is the Fröhlich coupling. The model leaves out short-range forces, which can trap a carrier whatever its α.", "Here k is in the reciprocal vectors of the cell that is given.", "The remaining notes are on the crystal's structure and ground state.", "The gap in r²SCAN is typically 20 to 30% too narrow, by our tests."], "caution": "Some of these results are doubtful; see the notes after them.", "structure": {"cell": {"a": 5.784, "b": 6.003, "c": 10.135, "beta": 124.63}, "sites": [["Ca", "2a", 0, 0, 0], ["La", "4e", 0.2316, 0.0513, 0.7469], ["Hf", "2d", 0.5, 0, 0.5], ["O", "4e", 0.1504, 0.1834, 0.4423], ["O", "4e", 0.25, 0.7121, 0.4301], ["O", "4e", 0.3859, 0.0534, 0.2655]], "relaxed_in": "r²SCAN", "starting_structure": "a calculated one from the Open Quantum Materials Database"}, "values": {"electron_frohlich_coupling": 5.03, "electron_polaron_binding_meV": 331, "electron_polaron_mass_m_e": null, "hole_frohlich_coupling": null, "hole_polaron_binding_meV": null, "hole_polaron_mass_m_e": null, "mean_longitudinal_polar_phonon_meV": 61}, "ground_state": {"method": "r²SCAN", "program": "dft", "energy_above_hull_meV_per_atom": 0, "magnetic_order": "none"}, "notes_on_the_results": {"notes": ["ε∞ is 4.24 and ε₀ is 29.7, and 1/ε∞ − 1/ε₀, as a mean over directions, is 0.202. The longitudinal polar modes that screen most lie between 32 and 77 meV.", "Electrons, at Γ: the conductivity mass is 2.4, and α uses ⟨√m⟩² = 2.7. Summed over the polar modes, α is 5.03, and with a mean phonon of 61 meV the length √(ħ/2mω) is 4.8 Å. The polaron is bound by 331 meV, and its mass is 14. With the band's anisotropy, the coupling is taken to add to the polaron's mass as α = 5.67 would in a round band. By direction and band, the masses run from about 1.5 to 6.2 or more, so one mass stands for them only roughly. The polaron's mass counts as no value, since at so strong a coupling it rises steeply with any error in α, and the carrier may trap itself.", "Holes, at a point near k = (0.3, 0.1, −0.34): the conductivity mass is 2.8, and α uses ⟨√m⟩² = 3.2. Summed over the polar modes, α is 5.54, and with a mean phonon of 61 meV the length √(ħ/2mω) is 4.4 Å. The polaron is bound by 374 meV, and its mass is 19. By direction and band, the masses run from about 1.9 to 7.1 or more, so one mass stands for them only roughly. The polaron's binding and mass are unsure, since so strongly coupled a carrier may well trap itself and hop, which a large polaron's model doesn't describe. None of these numbers for the holes counts as a value, since in r²SCAN another valley at a point near k = (0.07, 0.4, 0.17), or a flat stretch of the band, lies within 0.05 eV of their edge, and the model leaves that out."]}, "run_times": {"this_property": ["r²SCAN DFPT Γ-point phonons, permittivity and Born charges with their ground state (20 atoms, 36 k-points, further k-points of its own for the field's response): 88 s on 16 vCPUs (Intel Xeon).", "r²SCAN single point with band energies, 2 runs (20 atoms, 36 k-points): 12 s (bands at 105 k-points) and 23 s (bands at 393 k-points) on 16 vCPUs (AMD EPYC).", "r²SCAN single point with band energies, 3 runs (20 atoms, 36 k-points): from 13 s (bands at 1 k-point) to 23 s (bands at 15 k-points) on 4 vCPUs (Intel Xeon), summing to 58 s.", "Together these used 37 vCPU-minutes."]}}